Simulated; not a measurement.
{"material": "amorphous SiO₂/largely crystalline HfO₂ with an oxide layer of 75% Al and 25% Sc", "family": "dipole layers between amorphous silica and largely crystalline hafnia", "design": {"dopant": "Sc", "codopant": "Al", "share": 75}, "added_cations_1e14_per_cm2": {"Al": 5.44, "Sc": 1.81}, "method": "Learned potentials made this structure. NEP89 quenched the two films, and PET-MAD relaxed them, and then, with every mass set to 25 u, melted the middle of the stack at 5000 K, held it at 3200 K for 4.5 ps, cooled it to 1400 K in 9 ps and then to 100 K, and relaxed it. r²SCAN at 500 eV (PAW, Γ point, dipole correction) then relaxed it for up to 12 steps, towards 0.12 eV/Å. Atoms tagged 0 stayed where the potentials put them, and those tagged 2 moved as one body. The undoped stacks' and crystalline oxides' values were calculated beforehand in the DFT code, with the same PAW files. A threshold shift is the vacuum step of a blank, which is the same stack with a layer of HfO₂, less this stack's.", "check_against_measurements": "This method missed its check: for six elements, differences between mean shifts were 0.32 V off, where 0.25 was allowed and predicting no change gives 0.44. That supports a large change's direction, and not its size. The other quantities are unchecked. Measured with Al alone, in other stacks: +40 mV for each 10¹⁴/cm² (Suarez-Segovia et al., IEEE Electron Device Letters), and +0.12 V for 0.56 nm of its oxide (Zheng et al., IEEE Transactions on Electron Devices, 2022). Measured with Sc alone, in other stacks: −0.05 V for a whole film of its oxide, with fixed charge taken out (Adachi et al., ECS Transactions 11(4), 157, 2007).", "limits": "There is no silicon channel, gate metal or fixed charge, and the layer was put at the interface by hand. The potentials have no explicit long-range electrostatics. PET-MAD's energies favour large dipoles more than r²SCAN's do, so it probably exaggerates differences between layers. The slab's free faces can set its gap. The melt's height is fixed by an assumed volume for each oxide, which the added thickness mostly repeats.", "note": "This is one small glass. Its step scatters from glass to glass by 0.6 to 1.2 V, depending on the layer, so only the mean of many is a prediction. A state's shares are as the DFT code divides it among the atoms, and another division would give other shares.", "zero_of_the_shifts": "The blank only adds HfO₂ to HfO₂, which should shift nothing, yet its vacuum step lies 0.26 ± 0.05 V from that of the stack with no layer, for an unknown cause. So the zero of these shifts is unsure by about that much, and those from the blank were mostly more negative than the measured ones.", "threshold_shift_of_all_cells_V": {"mean": 0.098, "standard_error": 0.076, "cells": 128, "mean_from_the_stack_with_no_layer": 0.363}, "r2SCAN": {"vacuum_step_hafnia_less_silica_eV": -2.628, "slab_gap_eV": 3.722, "highest_filled_state_shares": {"O": 0.96, "Si": 0.02, "Hf": 0.0, "Al": 0.01, "Sc": 0.0}, "lowest_empty_state_shares": {"O": 0.39, "Si": 0.0, "Hf": 0.61, "Al": 0.0, "Sc": 0.0}, "threshold_shift_V": 1.352, "largest_force_left_eV_per_angstrom": 0.557, "dopants": {"Al": {"effective_coordination_number": 4.1, "oxygen_bond_angstrom": 1.791, "share_of_its_oxygens_on_Si": 0.35, "share_of_its_oxygens_on_Hf": 0.7}, "Sc": {"effective_coordination_number": 4.66, "oxygen_bond_angstrom": 2.067, "share_of_its_oxygens_on_Si": 0.22, "share_of_its_oxygens_on_Hf": 0.89}}, "Si_O_Si_bridges": 41, "oxygens_on_one_Si": 14, "O_O_bonds": 0}, "structure_from_the_learned_potentials": {"cell_angstrom": [10.5, 10.5, 29.0], "elements": "O O O O O O Si O Si Si Si O O O O O Si Si Si O O O O O O Si Si Si O O O Si O O O O Si O O O O Si O O O O Si Si O O Si Si O O Si O O O O O Si Si Si Si O O O Si O O O Si O O Hf O O Hf Hf Hf O O O Hf O O O O Hf O O O Hf O O Hf O O O O Hf O Hf O O Hf O O O O O O Hf Hf Hf O Hf Hf O O O Hf Hf O Hf O O O Hf O Hf O O O O O O O O Hf Hf O O Hf O O O O O O Al Al O Al O O Al Sc O O Al Al Sc O", "tags": "01000110010010111010110110011101111010000110111101110000110000011010101022221112112112212212212122211122122221112211111112221112121121212122221111111111111111111111", "positions_angstrom": [[2.609, 7.785, 8.484], [7.116, 4.946, 11.519], [5.663, 5.964, 8.701], [4.306, 8.141, 6.536], [8.296, 1.01, 6.373], [5.583, 7.029, 12.042], [4.168, 3.5, 13.566], [8.242, 5.737, 7.696], [5.286, 4.387, 8.635], [8.32, 4.806, 14.982], [10.488, 8.053, 6.65], [6.395, 3.799, 7.626], [3.232, 10.268, 15.377], [2.153, 3.563, 5.916], [5.479, 3.614, 10.042], [1.088, 9.767, 9.755], [9.888, 4.177, 12.303], [8.825, 5.439, 6.21], [1.256, 8.186, 9.329], [3.838, 4.085, 7.973], [4.459, 0.819, 10.428], [0.397, 5.458, 12.384], [0.274, 1.742, 6.206], [7.419, 2.194, 11.367], [4.458, 0.257, 12.98], [6.728, 1.001, 6.703], [0.624, 3.317, 6.45], [3.607, 0.017, 11.604], [7.581, 6.982, 10.038], [9.415, 0.451, 10.954], [6.477, 1.127, 8.331], [5.663, 0.269, 9.475], [8.716, 4.45, 13.423], [6.873, 10.282, 10.427], [0.111, 2.796, 12.685], [6.797, 8.0, 7.72], [0.47, 3.629, 9.639], [1.538, 8.068, 6.132], [9.853, 0.628, 8.401], [2.889, 5.972, 6.461], [6.051, 10.086, 6.279], [1.55, 5.847, 11.3], [0.861, 2.038, 10.085], [4.785, 4.361, 5.556], [3.52, 8.941, 11.369], [1.648, 4.556, 10.251], [4.293, 0.638, 14.511], [0.07, 0.535, 9.842], [9.567, 6.902, 5.912], [9.671, 4.011, 10.585], [7.851, 0.592, 11.455], [7.061, 6.592, 11.558], [9.976, 4.324, 5.88], [4.895, 9.647, 8.601], [7.15, 6.618, 8.514], [6.222, 2.207, 5.719], [2.176, 0.688, 11.885], [1.04, 7.205, 10.568], [7.487, 4.775, 5.447], [0.604, 3.731, 8.005], [3.409, 4.463, 6.439], [5.507, 8.925, 7.282], [6.265, 3.812, 6.005], [6.408, 3.491, 11.386], [2.992, 6.109, 11.868], [0.049, 7.833, 8.302], [5.483, 3.218, 12.671], [2.859, 7.511, 6.901], [7.108, 5.876, 15.473], [9.984, 9.557, 6.301], [7.702, 10.337, 12.86], [9.77, 0.587, 6.794], [8.967, 3.589, 21.539], [1.974, 8.84, 21.546], [7.218, 10.254, 22.024], [3.718, 1.194, 23.553], [8.938, 4.838, 17.991], [2.503, 8.371, 15.548], [2.14, 3.504, 19.447], [5.469, 2.341, 23.127], [8.01, 7.357, 12.647], [3.734, 7.483, 19.095], [3.723, 8.885, 23.504], [9.882, 7.632, 15.65], [1.641, 1.872, 18.379], [1.971, 6.118, 21.736], [7.22, 6.444, 23.548], [0.35, 7.355, 19.548], [7.219, 5.004, 22.023], [1.97, 3.59, 21.542], [6.215, 7.794, 17.359], [5.472, 3.587, 21.54], [3.719, 10.253, 22.028], [9.025, 7.317, 17.666], [8.969, 8.838, 21.542], [7.232, 6.114, 18.064], [0.221, 6.444, 23.55], [5.468, 0.866, 21.738], [7.22, 1.195, 23.549], [5.39, 5.164, 17.933], [5.152, 6.582, 15.074], [3.752, 6.866, 16.502], [8.968, 2.341, 23.124], [3.721, 3.636, 23.498], [1.053, 7.366, 16.9], [1.972, 7.589, 23.128], [1.97, 0.868, 21.738], [0.219, 1.196, 23.551], [3.721, 6.442, 23.549], [3.777, 2.264, 19.763], [3.621, 7.636, 14.048], [3.761, 4.814, 19.838], [0.22, 10.255, 22.027], [3.72, 5.004, 22.022], [9.054, 8.574, 19.4], [9.586, 1.771, 18.858], [5.404, 3.447, 19.294], [2.045, 8.662, 19.45], [7.15, 4.787, 19.84], [0.826, 8.394, 14.577], [7.246, 7.465, 19.589], [5.47, 7.59, 23.124], [1.97, 2.341, 23.126], [0.219, 8.886, 23.502], [5.483, 8.726, 19.273], [3.7, 9.942, 19.906], [7.343, 10.029, 19.749], [8.969, 0.865, 21.736], [0.212, 5.935, 18.116], [5.468, 8.838, 21.539], [6.639, 9.506, 16.268], [7.155, 2.288, 19.278], [5.47, 6.116, 21.734], [0.246, 4.49, 19.813], [7.217, 8.887, 23.499], [4.97, 2.408, 17.577], [7.22, 3.638, 23.5], [6.057, 8.41, 14.598], [0.217, 3.637, 23.497], [0.219, 5.005, 22.024], [8.97, 7.59, 23.127], [8.97, 6.117, 21.736], [0.341, 9.981, 19.979], [8.812, 3.506, 19.48], [1.856, 9.888, 17.898], [5.767, 0.466, 15.175], [7.4, 0.784, 16.978], [5.153, 10.003, 17.793], [8.395, 8.904, 15.209], [9.365, 9.982, 18.021], [3.92, 7.502, 12.24], [3.732, 5.936, 18.128], [2.837, 3.308, 12.725], [7.524, 8.76, 13.57], [2.094, 5.047, 18.005], [4.462, 4.866, 14.384], [8.04, 0.806, 18.603], [3.607, 0.867, 18.276], [7.794, 3.448, 15.682], [9.665, 5.659, 15.501], [0.396, 0.523, 18.48], [1.622, 2.289, 12.045], [6.304, 2.231, 16.085], [4.206, 2.286, 14.734]]}, "structure_after_r2SCAN": {"cell_angstrom": [10.5, 10.5, 29.0], "elements": "O O O O O O Si O Si Si Si O O O O O Si Si Si O O O O O O Si Si Si O O O Si O O O O Si O O O O Si O O O O Si Si O O Si Si O O Si O O O O O Si Si Si Si O O O Si O O O Si O O Hf O O Hf Hf Hf O O O Hf O O O O Hf O O O Hf O O Hf O O O O Hf O Hf O O Hf O O O O O O Hf Hf Hf O Hf Hf O O O Hf Hf O Hf O O O Hf O Hf O O O O O O O O Hf Hf O O Hf O O O O O O Al Al O Al O O Al Sc O O Al Al Sc O", "tags": "01000110010010111010110110011101111010000110111101110000110000011010101022221112112112212212212122211122122221112211111112221112121121212122221111111111111111111111", "positions_angstrom": [[2.609, 7.785, 8.484], [7.418, 4.815, 11.377], [5.663, 5.964, 8.701], [4.306, 8.141, 6.536], [8.296, 1.01, 6.373], [5.914, 6.764, 12.286], [4.504, 3.408, 13.584], [8.242, 5.737, 7.696], [5.286, 4.387, 8.635], [8.931, 4.964, 14.735], [10.488, 8.053, 6.65], [6.395, 3.799, 7.626], [4.42, 10.246, 15.694], [2.153, 3.563, 5.916], [5.539, 3.624, 10.049], [1.18, 9.725, 9.735], [10.316, 4.025, 12.222], [8.825, 5.439, 6.21], [1.269, 8.146, 9.322], [3.838, 4.085, 7.973], [4.746, 0.828, 10.533], [0.845, 5.279, 12.344], [0.274, 1.742, 6.206], [7.55, 2.083, 11.195], [4.937, 0.146, 13.072], [6.728, 1.001, 6.703], [0.624, 3.317, 6.45], [4.027, -0.049, 11.724], [7.616, 6.987, 10.012], [9.62, 0.477, 10.909], [6.477, 1.127, 8.331], [5.789, 0.197, 9.464], [9.122, 4.322, 13.26], [7.075, 10.153, 10.298], [0.48, 2.628, 12.65], [6.797, 8.0, 7.72], [0.741, 3.534, 9.597], [1.538, 8.068, 6.132], [9.853, 0.628, 8.401], [2.889, 5.972, 6.461], [6.051, 10.086, 6.279], [1.843, 5.789, 11.167], [1.134, 1.936, 9.948], [4.785, 4.361, 5.556], [4.029, 8.906, 11.347], [1.917, 4.525, 10.103], [5.11, 0.687, 14.554], [0.219, 0.53, 9.754], [9.567, 6.902, 5.912], [9.98, 3.884, 10.586], [8.041, 0.508, 11.311], [7.36, 6.439, 11.524], [9.976, 4.324, 5.88], [4.895, 9.647, 8.601], [7.15, 6.618, 8.514], [6.222, 2.207, 5.719], [2.559, 0.525, 12.028], [1.149, 7.138, 10.561], [7.487, 4.775, 5.447], [0.604, 3.731, 8.005], [3.409, 4.463, 6.439], [5.507, 8.925, 7.282], [6.265, 3.812, 6.005], [6.595, 3.41, 11.284], [3.307, 6.121, 11.642], [0.049, 7.833, 8.302], [5.822, 3.18, 12.674], [2.859, 7.511, 6.901], [7.521, 5.767, 14.884], [9.984, 9.557, 6.301], [8.011, 10.224, 12.708], [9.77, 0.587, 6.794], [10.323, 3.411, 21.388], [3.33, 8.662, 21.395], [8.574, 10.076, 21.874], [5.074, 1.016, 23.402], [10.288, 4.716, 17.876], [3.379, 8.447, 15.638], [3.482, 3.342, 19.297], [6.825, 2.163, 22.976], [8.415, 7.226, 12.456], [5.078, 7.321, 19.003], [5.079, 8.707, 23.353], [10.72, 7.843, 15.69], [2.948, 1.647, 18.254], [3.326, 5.94, 21.586], [8.576, 6.266, 23.398], [1.713, 7.211, 19.362], [8.575, 4.825, 21.872], [3.326, 3.412, 21.391], [7.574, 7.768, 17.371], [6.828, 3.409, 21.389], [5.075, 10.075, 21.877], [10.244, 7.182, 17.644], [10.325, 8.66, 21.392], [8.525, 5.995, 18.076], [1.577, 6.266, 23.4], [6.824, 0.688, 21.588], [8.576, 1.017, 23.398], [6.678, 5.096, 17.867], [5.724, 6.478, 14.563], [4.885, 6.914, 16.388], [10.324, 2.163, 22.973], [5.077, 3.458, 23.347], [2.099, 7.005, 16.527], [3.328, 7.411, 22.978], [3.326, 0.69, 21.587], [1.575, 1.018, 23.4], [5.077, 6.264, 23.398], [5.11, 2.093, 19.581], [4.056, 7.675, 13.942], [5.079, 4.618, 19.745], [1.575, 10.077, 21.876], [5.076, 4.825, 21.872], [10.376, 8.456, 19.268], [10.868, 1.566, 18.602], [6.701, 3.313, 19.122], [3.417, 8.488, 19.353], [8.5, 4.588, 19.714], [1.637, 8.938, 14.909], [8.57, 7.29, 19.609], [6.826, 7.412, 22.974], [3.326, 2.163, 22.976], [1.575, 8.708, 23.351], [6.817, 8.594, 19.156], [4.982, 9.799, 19.77], [8.722, 9.895, 19.558], [10.325, 0.687, 21.585], [1.541, 5.788, 17.967], [6.824, 8.66, 21.389], [7.442, 9.427, 16.042], [8.466, 2.152, 18.927], [6.826, 5.937, 21.583], [1.589, 4.259, 19.674], [8.573, 8.709, 23.348], [6.2, 2.347, 17.383], [8.576, 3.46, 23.35], [6.673, 8.432, 14.488], [1.572, 3.459, 23.347], [1.575, 4.827, 21.873], [10.326, 7.412, 22.977], [10.326, 5.939, 21.586], [1.63, 9.828, 19.818], [10.159, 3.316, 19.293], [3.034, 9.545, 17.722], [6.674, 0.659, 15.034], [8.63, 0.543, 16.692], [6.416, 9.95, 17.759], [9.122, 8.805, 14.944], [10.701, 9.762, 17.745], [4.252, 7.432, 12.164], [5.042, 5.883, 17.884], [3.184, 3.228, 12.714], [8.106, 8.643, 13.394], [3.441, 4.934, 17.897], [4.69, 4.803, 14.359], [9.33, 0.617, 18.296], [4.88, 0.767, 18.024], [8.794, 3.73, 15.804], [10.132, 6.034, 15.106], [1.69, 0.314, 18.277], [2.021, 2.118, 12.166], [7.652, 2.15, 16.032], [4.579, 2.204, 14.722]]}, "run_times": ["melt and quench of 2 cells with the learned potential PET-MAD, 64 runs (164 atoms): 2,439 to 7,395 s each on 4 vCPUs (AMD EPYC, Intel Xeon).", "r²SCAN relaxation, 128 runs (164 atoms): 96 to 941 s each on 16 vCPUs (AMD EPYC, Intel Xeon).", "HSE06 single point, 4 runs (164 atoms): 360 to 808 s each on 16 vCPUs (AMD EPYC, Intel Xeon)."]}